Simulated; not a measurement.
{"material": "amorphous Si₀.₇Mg₀.₃O₁.₇ on 4H-SiC", "family": "amorphous insulators on GaN and silicon carbide", "design": {"channel": "4H-SiC", "host": "Si", "guest": "Mg", "share": 0.3, "nitrogen": 0}, "what": "one periodic stack of amorphous Si₀.₇Mg₀.₃O₁.₇ and 4H-SiC(0001), with two interfaces", "formula": "Mg12C120H24O80Si148", "method": "Quenched from the melt with the learned potential PET-MAD, and partly relaxed in r²SCAN with the channel's inner planes held. The barriers use this stack's line-up, HSE06 edges for the channel, and dielectric-dependent PBE0 edges for the vibrating glass. The channel is two mirrored halves, whose backs are capped with hydrogen and face each other across a gap.", "check_against_measurements": {"summary": "Barriers for holes were compared with 18 photoemission values from three groups, mostly of simple oxides on GaN. A change of insulator within one group's values was 0.63 eV off, against 1.03 eV for predicting no change, but among the metal oxides alone it was hardly better than predicting no change. Barriers for electrons failed the same check (1.6 eV off, no better than no change), and oxynitrides, the interface's own dipole and the other properties are unchecked.", "properties": {"barrier for holes": {"bar": "missed, with an error in a change of 0.63 eV, where 0.5 was allowed and predicting no change gives 1.03", "least_change_taken_as_resolved": "0.65 eV"}}, "failed": {"barrier for electrons": "an error in a change of 1.63 eV, against a bar of 0.50 and 1.60 for predicting no change"}}, "known_limit": "Against 12 measured cases on GaN and SiC, ten of this method's conduction edges were within about 0.8 eV, as often high as low. MgO's was about 3 eV too low, and that of an oxide of Al and Ti 1.5 eV too high. So a change in the barrier for electrons between insulators was no better than predicting none.", "caveats": ["By our own rule, a cell is partly crystallised if its cations' strongest Bragg peak is over half a perfect crystal's. Glassy ones have 0.15 to 0.4 of it, and some lie between.", "The hybrid's gaps of these glasses can miss those of real films by about 2 eV either way. Silica's is 9.9 eV against a measured 8.9 (Afanas'ev and Stesmans, 2000), and MgO's barriers on GaN are 2.3 eV for holes and 0.1 for electrons, against a measured 1.2 and 2.8 (Supardan and colleagues, 2019)."], "against_photoemission": "This very pair wasn't compared. In the check's SiO₂ on 4H-SiC, the insulator's conduction edge over the channel's valence edge is 0.13 eV above one group's measured value, and the barrier for holes is 0.88 eV above one group's measured value. This design may miss by another amount.", "quench_ps": 13.8, "partly_crystallised": false, "strongest_bragg_peak_of_the_cations": 0.283, "barriers_ev": {"electrons": 1.374, "holes": 3.933}, "r2scan_gap_at_one_k_point_ev": 1.411, "largest_force_left_ev_angstrom": 0.055, "structure_from_learned_potential": {"lattice_angstrom": [[9.228, 5.328, 0.0], [-9.228, 5.328, 0.0], [0.0, 0.0, 45.421]], "sites_fractional": [["Si", 0.9947, 0.4976, 0.6057], ["Si", 0.1643, 0.832, 0.6023], ["Si", 0.9959, 0.9984, 0.601], ["Si", 0.1661, 0.3369, 0.605], ["Si", 0.3398, 0.6645, 0.6034], ["Si", 0.3258, 0.1623, 0.602], ["Si", 0.5054, 0.4972, 0.6041], ["Si", 0.6652, 0.8372, 0.6026], ["Si", 0.4985, 0.9984, 0.6017], ["Si", 0.6588, 0.3196, 0.6047], ["Si", 0.8265, 0.6627, 0.6032], ["Si", 0.8362, 0.1698, 0.6016], ["C", 0.1681, 0.665, 0.5916], ["C", 0.3308, 0.9988, 0.5889], ["C", 0.1631, 0.1675, 0.5894], ["C", 0.3361, 0.497, 0.5902], ["C", 0.4987, 0.833, 0.5887], ["C", 0.4962, 0.3267, 0.5902], ["C", 0.6641, 0.6682, 0.5895], ["C", 0.8317, 0.9988, 0.5887], ["C", 0.6653, 0.1633, 0.5884], ["C", 0.8254, 0.4939, 0.591], ["C", 0.9958, 0.8292, 0.5891], ["C", 0.0032, 0.3378, 0.5893], ["Si", 0.1669, 0.666, 0.5487], ["Si", 0.333, 0.0, 0.5474], ["Si", 0.1661, 0.1676, 0.5477], ["Si", 0.3336, 0.4991, 0.5483], ["Si", 0.4997, 0.8331, 0.5474], ["Si", 0.4995, 0.3321, 0.5481], ["Si", 0.6659, 0.6669, 0.5479], ["Si", 0.8329, 0.9995, 0.5474], ["Si", 0.6666, 0.1668, 0.5475], ["Si", 0.8314, 0.4981, 0.5487], ["Si", 0.9989, 0.8321, 0.5476], ["Si", 0.0012, 0.3349, 0.5482], ["C", 0.1667, 0.5, 0.5342], ["C", 0.3333, 0.8333, 0.5342], ["C", 0.1667, 1.0, 0.5342], ["C", 0.3333, 0.3333, 0.5342], ["C", 0.5, 0.6667, 0.5342], ["C", 0.5, 0.1667, 0.5342], ["C", 0.6667, 0.5, 0.5342], ["C", 0.8333, 0.8333, 0.5342], ["C", 0.6667, 1.0, 0.5342], ["C", 0.8333, 0.3333, 0.5342], ["C", 0.0, 0.6667, 0.5342], ["C", 0.0, 0.1667, 0.5342], ["Si", 0.1667, 0.5, 0.4925], ["Si", 0.3333, 0.8333, 0.4925], ["Si", 0.1667, 1.0, 0.4925], ["Si", 0.3333, 0.3333, 0.4925], ["Si", 0.5, 0.6667, 0.4925], ["Si", 0.5, 0.1667, 0.4925], ["Si", 0.6667, 0.5, 0.4925], ["Si", 0.8333, 0.8333, 0.4925], ["Si", 0.6667, 1.0, 0.4925], ["Si", 0.8333, 0.3333, 0.4925], ["Si", 0.0, 0.6667, 0.4925], ["Si", 0.0, 0.1667, 0.4925], ["C", 0.1667, 0.6667, 0.4786], ["C", 0.3333, 0.0, 0.4786], ["C", 0.1667, 0.1667, 0.4786], ["C", 0.3333, 0.5, 0.4786], ["C", 0.5, 0.8333, 0.4786], ["C", 0.5, 0.3333, 0.4786], ["C", 0.6667, 0.6667, 0.4786], ["C", 0.8333, 0.0, 0.4786], ["C", 0.6667, 0.1667, 0.4786], ["C", 0.8333, 0.5, 0.4786], ["C", 0.0, 0.8333, 0.4786], ["C", 0.0, 0.3333, 0.4786], ["Si", 0.1667, 0.6667, 0.437], ["Si", 0.3333, 0.0, 0.437], ["Si", 0.1667, 0.1667, 0.437], ["Si", 0.3333, 0.5, 0.437], ["Si", 0.5, 0.8333, 0.437], ["Si", 0.5, 0.3333, 0.437], ["Si", 0.6667, 0.6667, 0.437], ["Si", 0.8333, 0.0, 0.437], ["Si", 0.6667, 0.1667, 0.437], ["Si", 0.8333, 0.5, 0.437], ["Si", 0.0, 0.8333, 0.437], ["Si", 0.0, 0.3333, 0.437], ["C", 1.0, 0.5, 0.4233], ["C", 0.1667, 0.8333, 0.4233], ["C", 0.0, 0.0, 0.4233], ["C", 0.1667, 0.3333, 0.4233], ["C", 0.3333, 0.6667, 0.4233], ["C", 0.3333, 0.1667, 0.4233], ["C", 0.5, 0.5, 0.4233], ["C", 0.6667, 0.8333, 0.4233], ["C", 0.5, 1.0, 0.4233], ["C", 0.6667, 0.3333, 0.4233], ["C", 0.8333, 0.6667, 0.4233], ["C", 0.8333, 0.1667, 0.4233], ["Si", 1.0, 0.5, 0.3816], ["Si", 0.1667, 0.8333, 0.3816], ["Si", 0.0, 0.0, 0.3816], ["Si", 0.1667, 0.3333, 0.3816], ["Si", 0.3333, 0.6667, 0.3816], ["Si", 0.3333, 0.1667, 0.3816], ["Si", 0.5, 0.5, 0.3816], ["Si", 0.6667, 0.8333, 0.3816], ["Si", 0.5, 1.0, 0.3816], ["Si", 0.6667, 0.3333, 0.3816], ["Si", 0.8333, 0.6667, 0.3816], ["Si", 0.8333, 0.1667, 0.3816], ["C", 0.1667, 0.6667, 0.3677], ["C", 0.3333, 0.0, 0.3677], ["C", 0.1667, 0.1667, 0.3677], ["C", 0.3333, 0.5, 0.3677], ["C", 0.5, 0.8333, 0.3677], ["C", 0.5, 0.3333, 0.3677], ["C", 0.6667, 0.6667, 0.3677], ["C", 0.8333, 0.0, 0.3677], ["C", 0.6667, 0.1667, 0.3677], ["C", 0.8333, 0.5, 0.3677], ["C", 0.0, 0.8333, 0.3677], ["C", 0.0, 0.3333, 0.3677], ["H", 0.1667, 0.6667, 0.3442], ["H", 0.3333, 0.0, 0.3442], ["H", 0.1667, 0.1667, 0.3442], ["H", 0.3333, 0.5, 0.3442], ["H", 0.5, 0.8333, 0.3442], ["H", 0.5, 0.3333, 0.3442], ["H", 0.6667, 0.6667, 0.3442], ["H", 0.8333, 0.0, 0.3442], ["H", 0.6667, 0.1667, 0.3442], ["H", 0.8333, 0.5, 0.3442], ["H", 0.0, 0.8333, 0.3442], ["H", 0.0, 0.3333, 0.3442], ["Si", 0.0018, 0.5054, 0.9974], ["Si", 0.1711, 0.844, 0.0014], ["Si", 0.0013, 0.0054, 0.0001], ["Si", 0.165, 0.3354, 1.0], ["Si", 0.3317, 0.6672, 1.0], ["Si", 0.3356, 0.1707, 0.0014], ["Si", 0.4954, 0.5005, 0.0002], ["Si", 0.6693, 0.8341, 0.9983], ["Si", 0.5002, 0.0033, 0.9999], ["Si", 0.6679, 0.3512, 0.9965], ["Si", 0.8438, 0.6744, 0.997], ["Si", 0.8352, 0.1717, 0.9999], ["C", 0.1682, 0.6732, 0.0133], ["C", 0.3373, 0.0052, 0.0154], ["C", 0.1683, 0.1706, 0.0141], ["C", 0.3312, 0.5014, 0.014], ["C", 0.5022, 0.836, 0.0125], ["C", 0.5007, 0.3375, 0.014], ["C", 0.669, 0.6676, 0.012], ["C", 0.8323, 0.0021, 0.0137], ["C", 0.6673, 0.1756, 0.0107], ["C", 0.8356, 0.5052, 0.0127], ["C", 0.0033, 0.8408, 0.0138], ["C", 0.0007, 0.3381, 0.0138], ["Si", 0.1665, 0.6675, 0.055], ["Si", 0.3339, 0.0005, 0.0561], ["Si", 0.1668, 0.1672, 0.0555], ["Si", 0.3326, 0.4999, 0.0555], ["Si", 0.5006, 0.8338, 0.0549], ["Si", 0.5009, 0.3343, 0.0554], ["Si", 0.6676, 0.6668, 0.0544], ["Si", 0.8329, 0.9999, 0.0552], ["Si", 0.6671, 0.1694, 0.0543], ["Si", 0.8334, 0.5005, 0.0543], ["Si", 0.0001, 0.8343, 0.0553], ["Si", 0.0001, 0.3345, 0.0551], ["C", 0.1667, 0.5, 0.0692], ["C", 0.3333, 0.8333, 0.0692], ["C", 0.1667, 1.0, 0.0692], ["C", 0.3333, 0.3333, 0.0692], ["C", 0.5, 0.6667, 0.0692], ["C", 0.5, 0.1667, 0.0692], ["C", 0.6667, 0.5, 0.0692], ["C", 0.8333, 0.8333, 0.0692], ["C", 0.6667, 1.0, 0.0692], ["C", 0.8333, 0.3333, 0.0692], ["C", 0.0, 0.6667, 0.0692], ["C", 0.0, 0.1667, 0.0692], ["Si", 0.1667, 0.5, 0.1109], ["Si", 0.3333, 0.8333, 0.1109], ["Si", 0.1667, 1.0, 0.1109], ["Si", 0.3333, 0.3333, 0.1109], ["Si", 0.5, 0.6667, 0.1109], ["Si", 0.5, 0.1667, 0.1109], ["Si", 0.6667, 0.5, 0.1109], ["Si", 0.8333, 0.8333, 0.1109], ["Si", 0.6667, 1.0, 0.1109], ["Si", 0.8333, 0.3333, 0.1109], ["Si", 0.0, 0.6667, 0.1109], ["Si", 0.0, 0.1667, 0.1109], ["C", 0.1667, 0.6667, 0.1248], ["C", 0.3333, 0.0, 0.1248], ["C", 0.1667, 0.1667, 0.1248], ["C", 0.3333, 0.5, 0.1248], ["C", 0.5, 0.8333, 0.1248], ["C", 0.5, 0.3333, 0.1248], ["C", 0.6667, 0.6667, 0.1248], ["C", 0.8333, 0.0, 0.1248], ["C", 0.6667, 0.1667, 0.1248], ["C", 0.8333, 0.5, 0.1248], ["C", 0.0, 0.8333, 0.1248], ["C", 0.0, 0.3333, 0.1248], ["Si", 0.1667, 0.6667, 0.1663], ["Si", 0.3333, 0.0, 0.1663], ["Si", 0.1667, 0.1667, 0.1663], ["Si", 0.3333, 0.5, 0.1663], ["Si", 0.5, 0.8333, 0.1663], ["Si", 0.5, 0.3333, 0.1663], ["Si", 0.6667, 0.6667, 0.1663], ["Si", 0.8333, 0.0, 0.1663], ["Si", 0.6667, 0.1667, 0.1663], ["Si", 0.8333, 0.5, 0.1663], ["Si", 0.0, 0.8333, 0.1663], ["Si", 0.0, 0.3333, 0.1663], ["C", 1.0, 0.5, 0.18], ["C", 0.1667, 0.8333, 0.18], ["C", 0.0, 0.0, 0.18], ["C", 0.1667, 0.3333, 0.18], ["C", 0.3333, 0.6667, 0.18], ["C", 0.3333, 0.1667, 0.18], ["C", 0.5, 0.5, 0.18], ["C", 0.6667, 0.8333, 0.18], ["C", 0.5, 1.0, 0.18], ["C", 0.6667, 0.3333, 0.18], ["C", 0.8333, 0.6667, 0.18], ["C", 0.8333, 0.1667, 0.18], ["Si", 1.0, 0.5, 0.2217], ["Si", 0.1667, 0.8333, 0.2217], ["Si", 0.0, 0.0, 0.2217], ["Si", 0.1667, 0.3333, 0.2217], ["Si", 0.3333, 0.6667, 0.2217], ["Si", 0.3333, 0.1667, 0.2217], ["Si", 0.5, 0.5, 0.2217], ["Si", 0.6667, 0.8333, 0.2217], ["Si", 0.5, 1.0, 0.2217], ["Si", 0.6667, 0.3333, 0.2217], ["Si", 0.8333, 0.6667, 0.2217], ["Si", 0.8333, 0.1667, 0.2217], ["C", 0.1667, 0.6667, 0.2356], ["C", 0.3333, 0.0, 0.2356], ["C", 0.1667, 0.1667, 0.2356], ["C", 0.3333, 0.5, 0.2356], ["C", 0.5, 0.8333, 0.2356], ["C", 0.5, 0.3333, 0.2356], ["C", 0.6667, 0.6667, 0.2356], ["C", 0.8333, 0.0, 0.2356], ["C", 0.6667, 0.1667, 0.2356], ["C", 0.8333, 0.5, 0.2356], ["C", 0.0, 0.8333, 0.2356], ["C", 0.0, 0.3333, 0.2356], ["H", 0.1667, 0.6667, 0.2592], ["H", 0.3333, 0.0, 0.2592], ["H", 0.1667, 0.1667, 0.2592], ["H", 0.3333, 0.5, 0.2592], ["H", 0.5, 0.8333, 0.2592], ["H", 0.5, 0.3333, 0.2592], ["H", 0.6667, 0.6667, 0.2592], ["H", 0.8333, 0.0, 0.2592], ["H", 0.6667, 0.1667, 0.2592], ["H", 0.8333, 0.5, 0.2592], ["H", 0.0, 0.8333, 0.2592], ["H", 0.0, 0.3333, 0.2592], ["Si", 0.7386, 0.3184, 0.8136], ["Si", 0.0112, 0.8063, 0.702], ["Mg", 0.0846, 0.6042, 0.8261], ["O", 0.3415, 0.1557, 0.9652], ["O", 0.0025, 0.0284, 0.964], ["Mg", 0.6319, 0.9477, 0.7135], ["Si", 0.2223, 0.5604, 0.7648], ["O", 0.3695, 0.0527, 0.9159], ["Mg", 0.9954, 0.5159, 0.681], ["O", 0.7532, 0.9045, 0.9065], ["O", 0.0879, 0.7112, 0.699], ["O", 0.1385, 0.0132, 0.7837], ["O", 0.1215, 0.7798, 0.8088], ["O", 0.2878, 0.7221, 0.7512], ["Si", 0.6116, 0.5318, 0.8143], ["O", 0.8765, 0.6919, 0.9627], ["O", 0.463, 0.8099, 0.6874], ["O", 0.6596, 0.851, 0.6396], ["O", 0.9007, 0.2337, 0.7378], ["O", 0.5513, 0.2812, 0.7316], ["O", 0.3575, 0.5784, 0.8545], ["Si", 0.6449, 0.7714, 0.9286], ["O", 0.0457, 0.4885, 0.763], ["O", 0.1114, 0.9646, 0.6858], ["O", 0.4759, 0.9985, 0.9637], ["O", 0.8422, 0.1742, 0.636], ["O", 0.2968, 0.1437, 0.6399], ["O", 0.5917, 0.786, 0.7414], ["O", 0.4157, 0.9264, 0.8576], ["O", 0.0904, 0.3665, 0.8636], ["O", 0.6557, 0.559, 0.7339], ["Si", 0.9696, 0.1486, 0.7206], ["Si", 0.6791, 0.4362, 0.7203], ["O", 0.9832, 0.5014, 0.6403], ["Si", 0.7069, 0.6148, 0.6679], ["O", 0.4937, 0.3466, 0.9137], ["Si", 0.4542, 0.1112, 0.7231], ["Si", 0.8894, 0.3661, 0.7519], ["O", 0.2365, 0.162, 0.887], ["Si", 0.9989, 0.1711, 0.9514], ["O", 0.5193, 0.7546, 0.8065], ["Si", 0.6865, 0.7751, 0.8086], ["O", 0.0027, 0.8585, 0.7363], ["O", 0.1741, 0.5111, 0.6891], ["Mg", 0.7625, 0.7649, 0.7473], ["O", 0.8884, 0.3937, 0.8337], ["Mg", 0.9876, 0.0501, 0.8183], ["O", 0.985, 0.1629, 0.9163], ["O", 0.4604, 0.128, 0.6858], ["O", 0.96, 0.2087, 0.8175], ["Mg", 0.4519, 0.3175, 0.6664], ["O", 0.5899, 0.6653, 0.6794], ["O", 0.3789, 0.6647, 0.6388], ["Mg", 0.4831, 0.8504, 0.7658], ["Mg", 0.2537, 0.8297, 0.8842], ["Mg", 0.4729, 0.5682, 0.7258], ["O", 0.3286, 0.6463, 0.9648], ["Si", 0.9379, 0.2718, 0.8471], ["O", 0.298, 0.4832, 0.7496], ["Si", 0.8695, 0.0565, 0.8923], ["O", 0.6572, 0.3892, 0.9607], ["O", 0.8403, 0.9948, 0.709], ["O", 0.8541, 0.1693, 0.964], ["O", 0.5119, 0.0104, 0.7365], ["O", 0.0946, 0.8684, 0.8876], ["Mg", 0.2711, 0.7114, 0.7072], ["Si", 0.5822, 0.1252, 0.6619], ["Si", 0.1938, 0.3779, 0.6774], ["O", 0.8132, 0.6659, 0.6391], ["O", 0.4732, 0.4801, 0.9644], ["Si", 0.1091, 0.0088, 0.8735], ["O", 0.2459, 0.5181, 0.9092], ["Si", 0.3875, 0.5916, 0.8202], ["O", 0.8458, 0.7225, 0.6911], ["O", 0.1443, 0.3126, 0.9638], ["O", 0.8239, 0.1535, 0.8712], ["Si", 0.2108, 0.5247, 0.8751], ["O", 0.1534, 0.6329, 0.8656], ["O", 0.662, 0.4162, 0.817], ["O", 0.8349, 0.4353, 0.7245], ["O", 0.138, 0.0128, 0.837], ["O", 0.0419, 0.2289, 0.689], ["O", 0.5377, 0.4899, 0.639], ["O", 0.3725, 0.0469, 0.8116], ["O", 0.674, 0.8308, 0.9623], ["Si", 0.3988, 0.1964, 0.8964], ["O", 0.0889, 0.1362, 0.7402], ["Si", 0.3422, 0.015, 0.951], ["O", 0.2438, 0.5704, 0.8021], ["Si", 0.5158, 0.7471, 0.6612], ["O", 0.6631, 0.4543, 0.6839], ["O", 0.674, 0.673, 0.8374], ["Si", 0.1974, 0.949, 0.8108], ["O", 0.9612, 0.0182, 0.868], ["O", 0.1783, 0.3485, 0.6411], ["O", 0.1895, 0.876, 0.9645], ["O", 0.4759, 0.1972, 0.865], ["O", 0.8157, 0.9187, 0.7968], ["Mg", 0.0398, 0.6905, 0.9426], ["Si", 0.1474, 0.9936, 0.6515], ["O", 0.0074, 0.002, 0.638], ["Si", 0.4736, 0.0762, 0.8421], ["O", 0.4955, 0.9954, 0.6379], ["Si", 0.3225, 0.6644, 0.93], ["O", 0.4887, 0.7462, 0.9183], ["O", 0.634, 0.1578, 0.8254], ["O", 0.6848, 0.6473, 0.7864], ["O", 0.0127, 0.5184, 0.9626], ["O", 0.4386, 0.4736, 0.8115], ["O", 0.7755, 0.3206, 0.7787], ["O", 0.2371, 0.7488, 0.9226], ["O", 0.1599, 0.8593, 0.6381], ["O", 0.6544, 0.6223, 0.9245], ["Mg", 0.8511, 0.0634, 0.6663], ["O", 0.6898, 0.1035, 0.6825], ["Si", 0.5774, 0.4613, 0.9407], ["Si", 0.1362, 0.0189, 0.7485], ["O", 0.288, 0.0529, 0.7338], ["O", 0.6233, 0.2716, 0.6408], ["O", 0.3399, 0.3861, 0.6893]]}, "structure_after_r2scan": {"lattice_angstrom": [[9.228, 5.328, 0.0], [-9.228, 5.328, 0.0], [0.0, 0.0, 45.421]], "sites_fractional": [["Si", 0.9955, 0.4968, 0.6059], ["Si", 0.1644, 0.8308, 0.6025], ["Si", 0.996, 0.9975, 0.6013], ["Si", 0.1664, 0.3355, 0.6051], ["Si", 0.3397, 0.6633, 0.6037], ["Si", 0.3256, 0.1607, 0.6023], ["Si", 0.5066, 0.4968, 0.6045], ["Si", 0.6653, 0.836, 0.6028], ["Si", 0.4985, 0.9969, 0.602], ["Si", 0.6592, 0.3184, 0.6049], ["Si", 0.8277, 0.6623, 0.6037], ["Si", 0.8362, 0.169, 0.6023], ["C", 0.1684, 0.6643, 0.5918], ["C", 0.3312, 0.9978, 0.5892], ["C", 0.1632, 0.1664, 0.5896], ["C", 0.3365, 0.496, 0.5906], ["C", 0.4987, 0.8317, 0.5889], ["C", 0.4963, 0.326, 0.5906], ["C", 0.665, 0.6675, 0.5899], ["C", 0.8319, 0.9982, 0.5891], ["C", 0.6654, 0.1622, 0.5887], ["C", 0.8259, 0.4933, 0.5913], ["C", 0.9961, 0.8286, 0.5893], ["C", 0.003, 0.3364, 0.5896], ["Si", 0.1671, 0.6659, 0.5488], ["Si", 0.3332, 0.9998, 0.5476], ["Si", 0.1661, 0.1674, 0.5478], ["Si", 0.3338, 0.499, 0.5485], ["Si", 0.4998, 0.833, 0.5476], ["Si", 0.4992, 0.3318, 0.5482], ["Si", 0.666, 0.6669, 0.548], ["Si", 0.8329, 0.9993, 0.5475], ["Si", 0.6666, 0.1665, 0.5476], ["Si", 0.8314, 0.4978, 0.5488], ["Si", 0.9987, 0.8319, 0.5477], ["Si", 0.0012, 0.3346, 0.5483], ["C", 0.1667, 0.5, 0.5342], ["C", 0.3333, 0.8333, 0.5342], ["C", 0.1667, 1.0, 0.5342], ["C", 0.3333, 0.3333, 0.5342], ["C", 0.5, 0.6667, 0.5342], ["C", 0.5, 0.1667, 0.5342], ["C", 0.6667, 0.5, 0.5342], ["C", 0.8333, 0.8333, 0.5342], ["C", 0.6667, 1.0, 0.5342], ["C", 0.8333, 0.3333, 0.5342], ["C", 0.0, 0.6667, 0.5342], ["C", 0.0, 0.1667, 0.5342], ["Si", 0.1667, 0.5, 0.4925], ["Si", 0.3333, 0.8333, 0.4925], ["Si", 0.1667, 1.0, 0.4925], ["Si", 0.3333, 0.3333, 0.4925], ["Si", 0.5, 0.6667, 0.4925], ["Si", 0.5, 0.1667, 0.4925], ["Si", 0.6667, 0.5, 0.4925], ["Si", 0.8333, 0.8333, 0.4925], ["Si", 0.6667, 1.0, 0.4925], ["Si", 0.8333, 0.3333, 0.4925], ["Si", 0.0, 0.6667, 0.4925], ["Si", 0.0, 0.1667, 0.4925], ["C", 0.1667, 0.6667, 0.4786], ["C", 0.3333, 0.0, 0.4786], ["C", 0.1667, 0.1667, 0.4786], ["C", 0.3333, 0.5, 0.4786], ["C", 0.5, 0.8333, 0.4786], ["C", 0.5, 0.3333, 0.4786], ["C", 0.6667, 0.6667, 0.4786], ["C", 0.8333, 0.0, 0.4786], ["C", 0.6667, 0.1667, 0.4786], ["C", 0.8333, 0.5, 0.4786], ["C", 0.0, 0.8333, 0.4786], ["C", 0.0, 0.3333, 0.4786], ["Si", 0.1667, 0.6667, 0.437], ["Si", 0.3333, 0.0, 0.437], ["Si", 0.1667, 0.1667, 0.437], ["Si", 0.3333, 0.5, 0.437], ["Si", 0.5, 0.8333, 0.437], ["Si", 0.5, 0.3333, 0.437], ["Si", 0.6667, 0.6667, 0.437], ["Si", 0.8333, 0.0, 0.437], ["Si", 0.6667, 0.1667, 0.437], ["Si", 0.8333, 0.5, 0.437], ["Si", 0.0, 0.8333, 0.437], ["Si", 0.0, 0.3333, 0.437], ["C", 1.0, 0.5, 0.4233], ["C", 0.1667, 0.8333, 0.4233], ["C", 0.0, 0.0, 0.4233], ["C", 0.1667, 0.3333, 0.4233], ["C", 0.3333, 0.6667, 0.4233], ["C", 0.3333, 0.1667, 0.4233], ["C", 0.5, 0.5, 0.4233], ["C", 0.6667, 0.8333, 0.4233], ["C", 0.5, 1.0, 0.4233], ["C", 0.6667, 0.3333, 0.4233], ["C", 0.8333, 0.6667, 0.4233], ["C", 0.8333, 0.1667, 0.4233], ["Si", 1.0, 0.5, 0.3816], ["Si", 0.1667, 0.8333, 0.3816], ["Si", 0.0, 0.0, 0.3816], ["Si", 0.1667, 0.3333, 0.3816], ["Si", 0.3333, 0.6667, 0.3816], ["Si", 0.3333, 0.1667, 0.3816], ["Si", 0.5, 0.5, 0.3816], ["Si", 0.6667, 0.8333, 0.3816], ["Si", 0.5, 1.0, 0.3816], ["Si", 0.6667, 0.3333, 0.3816], ["Si", 0.8333, 0.6667, 0.3816], ["Si", 0.8333, 0.1667, 0.3816], ["C", 0.1667, 0.6667, 0.3677], ["C", 0.3333, 0.0, 0.3677], ["C", 0.1667, 0.1667, 0.3677], ["C", 0.3333, 0.5, 0.3677], ["C", 0.5, 0.8333, 0.3677], ["C", 0.5, 0.3333, 0.3677], ["C", 0.6667, 0.6667, 0.3677], ["C", 0.8333, 0.0, 0.3677], ["C", 0.6667, 0.1667, 0.3677], ["C", 0.8333, 0.5, 0.3677], ["C", 0.0, 0.8333, 0.3677], ["C", 0.0, 0.3333, 0.3677], ["H", 0.1667, 0.6667, 0.3442], ["H", 0.3333, 0.0, 0.3442], ["H", 0.1667, 0.1667, 0.3442], ["H", 0.3333, 0.5, 0.3442], ["H", 0.5, 0.8333, 0.3442], ["H", 0.5, 0.3333, 0.3442], ["H", 0.6667, 0.6667, 0.3442], ["H", 0.8333, 0.0, 0.3442], ["H", 0.6667, 0.1667, 0.3442], ["H", 0.8333, 0.5, 0.3442], ["H", 0.0, 0.8333, 0.3442], ["H", 0.0, 0.3333, 0.3442], ["Si", 0.0012, 0.503, 0.9979], ["Si", 0.1707, 0.8416, 0.0017], ["Si", 0.0008, 0.0034, 0.0006], ["Si", 0.1646, 0.3333, 0.0003], ["Si", 0.3318, 0.6652, 0.0004], ["Si", 0.335, 0.1687, 0.0018], ["Si", 0.4956, 0.4987, 0.0006], ["Si", 0.6688, 0.832, 0.9988], ["Si", 0.5, 0.0012, 0.0004], ["Si", 0.6674, 0.3481, 0.9973], ["Si", 0.8429, 0.6721, 0.9976], ["Si", 0.8351, 0.1697, 0.0001], ["C", 0.1682, 0.6713, 0.0134], ["C", 0.3369, 0.0034, 0.0156], ["C", 0.1684, 0.1688, 0.0143], ["C", 0.331, 0.4997, 0.0141], ["C", 0.502, 0.8342, 0.0126], ["C", 0.5002, 0.3357, 0.0142], ["C", 0.6685, 0.666, 0.0122], ["C", 0.8316, 0.0001, 0.0138], ["C", 0.6674, 0.1736, 0.0108], ["C", 0.8352, 0.5031, 0.013], ["C", 0.003, 0.839, 0.0139], ["C", 0.0003, 0.3362, 0.0139], ["Si", 0.1665, 0.6672, 0.0551], ["Si", 0.3337, 0.0002, 0.0562], ["Si", 0.1669, 0.167, 0.0556], ["Si", 0.3324, 0.4994, 0.0555], ["Si", 0.5005, 0.8334, 0.0549], ["Si", 0.5006, 0.3339, 0.0555], ["Si", 0.6675, 0.6664, 0.0545], ["Si", 0.8327, 0.9995, 0.0552], ["Si", 0.6671, 0.1689, 0.0544], ["Si", 0.8333, 0.5001, 0.0545], ["Si", 0.0001, 0.8341, 0.0553], ["Si", 0.9999, 0.3342, 0.0551], ["C", 0.1667, 0.5, 0.0692], ["C", 0.3333, 0.8333, 0.0692], ["C", 0.1667, 1.0, 0.0692], ["C", 0.3333, 0.3333, 0.0692], ["C", 0.5, 0.6667, 0.0692], ["C", 0.5, 0.1667, 0.0692], ["C", 0.6667, 0.5, 0.0692], ["C", 0.8333, 0.8333, 0.0692], ["C", 0.6667, 1.0, 0.0692], ["C", 0.8333, 0.3333, 0.0692], ["C", 0.0, 0.6667, 0.0692], ["C", 0.0, 0.1667, 0.0692], ["Si", 0.1667, 0.5, 0.1109], ["Si", 0.3333, 0.8333, 0.1109], ["Si", 0.1667, 1.0, 0.1109], ["Si", 0.3333, 0.3333, 0.1109], ["Si", 0.5, 0.6667, 0.1109], ["Si", 0.5, 0.1667, 0.1109], ["Si", 0.6667, 0.5, 0.1109], ["Si", 0.8333, 0.8333, 0.1109], ["Si", 0.6667, 1.0, 0.1109], ["Si", 0.8333, 0.3333, 0.1109], ["Si", 0.0, 0.6667, 0.1109], ["Si", 0.0, 0.1667, 0.1109], ["C", 0.1667, 0.6667, 0.1248], ["C", 0.3333, 0.0, 0.1248], ["C", 0.1667, 0.1667, 0.1248], ["C", 0.3333, 0.5, 0.1248], ["C", 0.5, 0.8333, 0.1248], ["C", 0.5, 0.3333, 0.1248], ["C", 0.6667, 0.6667, 0.1248], ["C", 0.8333, 0.0, 0.1248], ["C", 0.6667, 0.1667, 0.1248], ["C", 0.8333, 0.5, 0.1248], ["C", 0.0, 0.8333, 0.1248], ["C", 0.0, 0.3333, 0.1248], ["Si", 0.1667, 0.6667, 0.1663], ["Si", 0.3333, 0.0, 0.1663], ["Si", 0.1667, 0.1667, 0.1663], ["Si", 0.3333, 0.5, 0.1663], ["Si", 0.5, 0.8333, 0.1663], ["Si", 0.5, 0.3333, 0.1663], ["Si", 0.6667, 0.6667, 0.1663], ["Si", 0.8333, 0.0, 0.1663], ["Si", 0.6667, 0.1667, 0.1663], ["Si", 0.8333, 0.5, 0.1663], ["Si", 0.0, 0.8333, 0.1663], ["Si", 0.0, 0.3333, 0.1663], ["C", 1.0, 0.5, 0.18], ["C", 0.1667, 0.8333, 0.18], ["C", 0.0, 0.0, 0.18], ["C", 0.1667, 0.3333, 0.18], ["C", 0.3333, 0.6667, 0.18], ["C", 0.3333, 0.1667, 0.18], ["C", 0.5, 0.5, 0.18], ["C", 0.6667, 0.8333, 0.18], ["C", 0.5, 1.0, 0.18], ["C", 0.6667, 0.3333, 0.18], ["C", 0.8333, 0.6667, 0.18], ["C", 0.8333, 0.1667, 0.18], ["Si", 1.0, 0.5, 0.2217], ["Si", 0.1667, 0.8333, 0.2217], ["Si", 0.0, 0.0, 0.2217], ["Si", 0.1667, 0.3333, 0.2217], ["Si", 0.3333, 0.6667, 0.2217], ["Si", 0.3333, 0.1667, 0.2217], ["Si", 0.5, 0.5, 0.2217], ["Si", 0.6667, 0.8333, 0.2217], ["Si", 0.5, 1.0, 0.2217], ["Si", 0.6667, 0.3333, 0.2217], ["Si", 0.8333, 0.6667, 0.2217], ["Si", 0.8333, 0.1667, 0.2217], ["C", 0.1667, 0.6667, 0.2356], ["C", 0.3333, 0.0, 0.2356], ["C", 0.1667, 0.1667, 0.2356], ["C", 0.3333, 0.5, 0.2356], ["C", 0.5, 0.8333, 0.2356], ["C", 0.5, 0.3333, 0.2356], ["C", 0.6667, 0.6667, 0.2356], ["C", 0.8333, 0.0, 0.2356], ["C", 0.6667, 0.1667, 0.2356], ["C", 0.8333, 0.5, 0.2356], ["C", 0.0, 0.8333, 0.2356], ["C", 0.0, 0.3333, 0.2356], ["H", 0.1667, 0.6667, 0.2592], ["H", 0.3333, 0.0, 0.2592], ["H", 0.1667, 0.1667, 0.2592], ["H", 0.3333, 0.5, 0.2592], ["H", 0.5, 0.8333, 0.2592], ["H", 0.5, 0.3333, 0.2592], ["H", 0.6667, 0.6667, 0.2592], ["H", 0.8333, 0.0, 0.2592], ["H", 0.6667, 0.1667, 0.2592], ["H", 0.8333, 0.5, 0.2592], ["H", 0.0, 0.8333, 0.2592], ["H", 0.0, 0.3333, 0.2592], ["Si", 0.7444, 0.3136, 0.8139], ["Si", 0.0092, 0.8009, 0.7021], ["Mg", 0.0901, 0.5985, 0.8261], ["O", 0.3411, 0.1524, 0.9656], ["O", 0.0019, 0.0255, 0.9644], ["Mg", 0.632, 0.9421, 0.7138], ["Si", 0.2223, 0.5498, 0.7647], ["O", 0.3705, 0.0479, 0.9163], ["Mg", 0.9984, 0.5137, 0.681], ["O", 0.7556, 0.9003, 0.907], ["O", 0.0873, 0.7067, 0.6995], ["O", 0.1385, 0.0054, 0.784], ["O", 0.1346, 0.776, 0.8084], ["O", 0.2893, 0.7122, 0.7515], ["Si", 0.6204, 0.5301, 0.8137], ["O", 0.8753, 0.6881, 0.9631], ["O", 0.4635, 0.8062, 0.6878], ["O", 0.6603, 0.8495, 0.6401], ["O", 0.8999, 0.2272, 0.7377], ["O", 0.5537, 0.2733, 0.7323], ["O", 0.36, 0.5639, 0.8542], ["Si", 0.6455, 0.7679, 0.9291], ["O", 0.0463, 0.4812, 0.7631], ["O", 0.11, 0.9598, 0.686], ["O", 0.4754, 0.9956, 0.9642], ["O", 0.8406, 0.173, 0.6367], ["O", 0.2958, 0.1409, 0.6404], ["O", 0.5926, 0.7799, 0.7415], ["O", 0.4174, 0.9228, 0.8573], ["O", 0.0924, 0.3588, 0.8653], ["O", 0.6495, 0.5475, 0.7348], ["Si", 0.9704, 0.1433, 0.7205], ["Si", 0.6777, 0.4291, 0.7206], ["O", 0.9856, 0.5, 0.6406], ["Si", 0.7028, 0.6081, 0.6674], ["O", 0.4927, 0.3411, 0.9143], ["Si", 0.4542, 0.1047, 0.7232], ["Si", 0.8899, 0.3602, 0.7519], ["O", 0.2387, 0.1543, 0.8865], ["Si", 0.9991, 0.1678, 0.9517], ["O", 0.5186, 0.7445, 0.8068], ["Si", 0.6887, 0.7725, 0.8093], ["O", 0.0031, 0.8526, 0.7365], ["O", 0.1757, 0.507, 0.6895], ["Mg", 0.76, 0.7544, 0.7454], ["O", 0.8938, 0.3869, 0.834], ["Mg", 0.9949, 0.0467, 0.8184], ["O", 0.9868, 0.1583, 0.9163], ["O", 0.4601, 0.1228, 0.6861], ["O", 0.9764, 0.2107, 0.8177], ["Mg", 0.453, 0.3122, 0.6661], ["O", 0.5897, 0.6629, 0.6798], ["O", 0.3789, 0.6623, 0.6391], ["Mg", 0.4833, 0.8413, 0.7661], ["Mg", 0.2581, 0.8237, 0.8845], ["Mg", 0.4685, 0.5567, 0.725], ["O", 0.3295, 0.6432, 0.9651], ["Si", 0.9449, 0.2663, 0.8473], ["O", 0.2963, 0.4714, 0.7493], ["Si", 0.8727, 0.0506, 0.8924], ["O", 0.6561, 0.3851, 0.9613], ["O", 0.8411, 0.99, 0.7088], ["O", 0.8547, 0.1665, 0.9641], ["O", 0.5092, 0.0019, 0.7367], ["O", 0.0971, 0.8604, 0.8879], ["Mg", 0.272, 0.7089, 0.7076], ["Si", 0.5831, 0.1224, 0.662], ["Si", 0.1951, 0.3743, 0.6774], ["O", 0.8163, 0.6664, 0.6398], ["O", 0.4736, 0.4772, 0.9648], ["Si", 0.1111, 0.9998, 0.8736], ["O", 0.2519, 0.5134, 0.9095], ["Si", 0.3895, 0.5795, 0.8198], ["O", 0.8415, 0.7149, 0.6924], ["O", 0.1435, 0.3093, 0.9642], ["O", 0.8275, 0.1458, 0.8706], ["Si", 0.2163, 0.5179, 0.8754], ["O", 0.162, 0.6275, 0.8653], ["O", 0.6742, 0.4176, 0.817], ["O", 0.8347, 0.4314, 0.7251], ["O", 0.1377, 0.0007, 0.8372], ["O", 0.0453, 0.2251, 0.6894], ["O", 0.5431, 0.4904, 0.6398], ["O", 0.3764, 0.0496, 0.8121], ["O", 0.6733, 0.8268, 0.9627], ["Si", 0.4009, 0.1914, 0.8967], ["O", 0.0858, 0.1286, 0.741], ["Si", 0.3424, 0.0124, 0.9514], ["O", 0.2449, 0.5574, 0.8019], ["Si", 0.5159, 0.7448, 0.6613], ["O", 0.6608, 0.4493, 0.6844], ["O", 0.6773, 0.6676, 0.8374], ["Si", 0.2024, 0.9444, 0.8107], ["O", 0.9641, 0.0103, 0.8686], ["O", 0.1793, 0.3453, 0.6413], ["O", 0.1897, 0.8726, 0.9646], ["O", 0.4819, 0.194, 0.8658], ["O", 0.8137, 0.9228, 0.7999], ["Mg", 0.0386, 0.6861, 0.9432], ["Si", 0.1463, 0.9904, 0.6517], ["O", 0.0068, 0.0002, 0.6385], ["Si", 0.477, 0.0742, 0.8423], ["O", 0.4957, 0.9927, 0.6383], ["Si", 0.3238, 0.6598, 0.9304], ["O", 0.4901, 0.7446, 0.9187], ["O", 0.6376, 0.1546, 0.826], ["O", 0.6959, 0.6505, 0.7864], ["O", 0.0117, 0.5145, 0.9631], ["O", 0.4463, 0.4666, 0.8108], ["O", 0.7781, 0.3127, 0.7789], ["O", 0.2357, 0.7407, 0.9227], ["O", 0.1592, 0.8567, 0.6384], ["O", 0.6532, 0.6179, 0.9247], ["Mg", 0.8499, 0.0579, 0.666], ["O", 0.6896, 0.1005, 0.6832], ["Si", 0.5771, 0.4571, 0.9413], ["Si", 0.1361, 0.0128, 0.7487], ["O", 0.2886, 0.0485, 0.7342], ["O", 0.6222, 0.2694, 0.6414], ["O", 0.3417, 0.3827, 0.6894]]}, "definitions": "The barrier for holes is the channel's valence edge less the insulator's, and that for electrons is the insulator's conduction edge less the channel's. By our own rule, the glass's valence edge passes over one filled level for every 20 anions, which in oxides usually puts it 0.2 to 0.7 eV under the highest, and with nitrogen can put it further. Its conduction edge passes over up to as many empty levels that are spread over fewer than ten atoms.", "run_times": ["r²SCAN and HSE06 on the channel's crystal (8 atoms): 8 s on 16 vCPUs (Intel Xeon).", "melt, quench and vibrations of the glass with PET-MAD, 6 runs (119 atoms): 2,478 to 2,575 s each on 4 vCPUs (AMD EPYC).", "r²SCAN relaxation of the glass in the DFT code, 6 runs (119 atoms): 84 to 289 s each on 16 vCPUs (AMD EPYC).", "levels of the glass in the DFT code, once with HSE06 and twice with dielectric-dependent PBE0, 6 runs (119 atoms): 257 to 471 s each on 16 vCPUs (AMD EPYC, Intel Xeon).", "melt and quench of the insulator on the channel with PET-MAD, 10 runs (288 atoms): 910 to 1,775 s each on 16 vCPUs (AMD EPYC, Intel Xeon).", "r²SCAN relaxation of the stack in the DFT code, 10 runs (384 atoms): 166 to 439 s each on 16 vCPUs (AMD EPYC, Intel Xeon)."]}